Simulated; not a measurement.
{"film": "amorphous LaAlO₃", "guest": "Cs", "method": "Plane-wave PAW DFT in our DFT code, at Γ, in fixed periodic cells with one added atom of the guest. Many starts were proposed by a learned potential, and r²SCAN found every structure here, with a cutoff of 330 eV, coarse grids and a held total spin. Energies are single points at those structures, with a free spin and the program's search for lower electronic states, in r²SCAN, r²SCAN+rVV10 and PBEsol at 570 eV, and in HSE06 and DD-PBE0 at 510 eV. (The cutoffs are smooth, and the program's warnings quote their upper ends, 10% higher.) Another method may prefer another site, spin or path than r²SCAN's. DD-PBE0 is PBE0 with 1/ε∞ of exact exchange, here 0.29. A full shell with a wide gap was tested for a magnetic state only in r²SCAN. There is no spin–orbit coupling, and no thermal or zero-point term. A cell's highest filled and lowest empty Kohn–Sham levels are given where they lie at the guest, shifted for its images, which can put them outside the gap.", "cells": "The film is modelled by 6 periodic cells, with no surface, which were chosen from 8 for a low energy and a wide gap. First the learned potential PET-MAD-S 1.6 quenched them from the melt at a median rate of about 60 K/ps, with springs to keep hot anions from pairing. r²SCAN, in an earlier build of our DFT code, then aged each by keeping whichever of over 100 local disturbances lowered it, and r²SCAN+rVV10 relaxed it to zero stress. This record uses 2 of them.", "check_against_measurements": "We found no measured energy of solution or charge level to check these against. Ten ions' bonds in silica, two silicate glasses and As₂Se₃ were a mean of 3.7% from those in X-ray absorption, and mostly too long, which missed our mark of 3%. The measured ions have compensating charges nearby, which these lack, and six are in a glass of another composition.", "known_errors": "Cells scatter by a median 0.14 eV, and in 10 trials another seed's first search moved the stablest energy by a mean of 0.15 eV (each about 6% of a typical one), and at worst by 0.65 eV. In cells four times as large, 9 energies at charge +1 moved by a mean of 0.02 eV (about 1%), 16 at +2 by 0.10 eV (2%), and 10 at higher charges by 0.25 eV (5%), and at worst by 0.53 eV. About a tenth of charged sites have a potential that is centred away from the guest, and can be further off. VASP's r²SCAN, at the same structures, differed from 21 energies of solution by a mean of 0.04 eV (1.5%). A search twice as hard found a site over 0.1 eV lower for 16 of 81 charges, and ended that much higher for 3. Real films have rarer and deeper sites, and other defects, than a few small cells do, and their density may differ.", "film_alone": {"atoms_in_a_cell": {"Al": 21, "La": 21, "O": 63}, "density_g_per_cm3": 4.99, "r²SCAN_permittivity_at_Γ_as_a_median_of_three_cells": {"static": 16.14, "optical": 3.48}, "gap_at_Γ_eV": {"r²SCAN": 4.15, "r²SCAN+rVV10": 4.06, "PBEsol": 3.61, "HSE06": 5.2, "DD-PBE0": 6.3}}, "definitions": "An energy of solution is that of moving one atom from its own crystal (bcc Cs, relaxed in each semilocal method on a dense mesh), or from the vacuum, to the lowest site found in a cell. Any electrons go to or from the middle of that method's gap. A real contact sets another Fermi level, and each eV higher adds the charge × 1 eV, so a negative energy needn't mean that the metal dissolves. A charge is the whole cell's, and needn't be the guest's oxidation state. Its images are corrected by Kumagai and Oba's scheme. Charges from 0 to +1 were tried. A learned potential relaxed over 100 starts in a cell, in its voids and its bonds, and at each charge r²SCAN relaxed the lowest few and some others. The guest replaces no atom, so a slow reaction with the film could end lower. A charge has values only if r²SCAN leaves no loose electron, hole or spin in the film in at least half of the cells, though the film's own bonds may take up or give a pair of electrons. A level under 0 or over the gap lies in a band. Two of the film's atoms count as bonded up to 0.33 Å over their covalent radii's sum, unless both are Si, Ge, B or P and they share two or more N, O or C neighbours. A bond is listed as broken or made only if their distance also changes by over 0.5 Å, and a metal's contacts with metals, Si or Ge aren't listed.", "stablest_charge_at_mid-gap": {"r²SCAN": "+1", "r²SCAN+rVV10": "+1", "PBEsol": "+1", "HSE06": "+1", "DD-PBE0": "+1"}, "its_mean_energy_of_solution_eV": {"from_its_crystal": {"r²SCAN": -0.02, "r²SCAN+rVV10": -0.48, "PBEsol": -0.33}, "from_the_free_atom": {"r²SCAN": -0.69, "r²SCAN+rVV10": -1.25, "PBEsol": -1.11, "HSE06": -0.56, "DD-PBE0": -0.69}}, "references'_moments_μB": {"the_free_atom": 1.0}, "methods_agree_on": {"the_sign_from_its_crystal": true, "the_sign_from_the_free_atom": true}, "by_charge": {"+1": {"mean_from_its_crystal_eV": {"r²SCAN": -0.02, "r²SCAN+rVV10": -0.48, "PBEsol": -0.33}, "mean_from_the_free_atom_eV": {"r²SCAN": -0.69, "r²SCAN+rVV10": -1.25, "PBEsol": -1.11, "HSE06": -0.56, "DD-PBE0": -0.69}, "r²SCAN_lowest_sites": {"cell 1": {"from_its_crystal_eV": 0.51, "charge_correction_in_that_eV": 0.16, "film's_bonds_changed": {"broken": {"Al–O": 1, "La–O": 2}, "made": {"Al–O": 1, "La–O": 3}}, "neighbours_Å": "O 2.72, O 2.73, O 2.79, O 2.90, O 2.91, O 3.03, O 3.17, La 3.18, O 3.55", "guest's_Bader_charge_e": 0.78, "cell's_moment_μB": 0, "atoms_within_3.6_Å_of_the_guest_xyz": "O 0.50 1.25 2.37; O 1.29 1.12 -2.13; O -1.94 1.94 0.55; O 0.42 -2.87 0.11; O -2.60 -1.27 -0.25; O -1.48 0.40 -2.62; O 2.95 0.63 0.98; La 2.50 -1.77 0.82; Al -0.28 1.71 -2.67; Al -2.31 -1.00 -1.96; Al 0.24 -0.13 3.42; La -2.96 0.25 1.73; Al 2.18 1.80 2.01; O 1.27 -1.47 2.96; O -1.23 -2.36 -2.40"}, "cell 2": {"from_its_crystal_eV": -0.55, "charge_correction_in_that_eV": 0.16, "film's_bonds_changed": {"broken": {"La–O": 8}, "made": {"La–O": 8}}, "neighbours_Å": "O 2.81, O 2.84, O 2.85, O 3.04, O 3.26, O 3.35, O 3.48, O 3.50, La 3.58, O 3.69", "guest's_Bader_charge_e": 0.83, "cell's_moment_μB": 0, "atoms_within_3.6_Å_of_the_guest_xyz": "O -2.09 1.84 -0.39; O 2.34 -0.13 -1.61; O 0.14 -2.00 2.03; O 2.51 -0.15 1.71; O -1.57 1.17 2.61; O -2.85 -1.30 1.16; Al 1.78 -1.59 2.41; O -1.62 -0.50 -3.03; La -0.57 3.41 -0.42; O -0.24 2.09 -2.79; La -3.16 -1.08 -1.28"}}}}, "charges_with_no_value": {"0": "In r²SCAN an electron lies in the film, away from the guest, in most or all of the cells."}, "run_times": ["the guest's starting places, by geometry alone, 2 runs: 5 to 6 s each on 4 vCPUs (AMD EPYC 9755).", "relaxations with a learned potential, and not DFT, 8 runs (106 atoms): 7 to 27 s each on one shared H100.", "relaxations at each charge, in r²SCAN at the searches' cutoff, in our DFT code, 2 runs (106 atoms): 43 s each on one H100.", "single points in r²SCAN, then r²SCAN+rVV10, then PBEsol, with the search for lower states, in our DFT code, 4 runs (105 to 106 atoms): 85 to 136 s each on 8 vCPUs (AMD EPYC, AMD EPYC 9755, Intel Xeon).", "single points in HSE06, then DD-PBE0, with the search for lower states, in our DFT code, 2 runs (105 atoms): 16 to 19 s each on one H200.", "relaxations at each charge, in r²SCAN at the searches' cutoff, in our DFT code: 1 s on 4 vCPUs (AMD EPYC 9755).", "single points in HSE06, then DD-PBE0, with the search for lower states, in our DFT code, 2 runs (106 atoms): 16 to 17 s each on one H100.", "relaxations of the film with the guest taken out, in r²SCAN at the searches' cutoff, in our DFT code, 2 runs (105 atoms): 112 to 122 s each on 4 vCPUs (AMD EPYC 9755).", "single points in r²SCAN, with the search for lower states, in our DFT code, 2 runs (105 atoms): 63 to 89 s each on 8 vCPUs (AMD EPYC 9755).", "the free atom in r²SCAN, in our DFT code (1 atoms): 30 s on 8 vCPUs (AMD EPYC).", "the free atom in r²SCAN+rVV10, in our DFT code (1 atoms): 37 s on 8 vCPUs (AMD EPYC).", "the free atom in PBEsol, in our DFT code (1 atoms): 22 s on 8 vCPUs (AMD EPYC).", "the free atom in HSE06, in our DFT code (1 atoms): 32 s on 8 vCPUs (AMD EPYC).", "the free atom in DD-PBE0, in our DFT code (1 atoms): 70 s on 8 vCPUs (AMD EPYC 9755).", "the guest's own crystal, relaxed in r²SCAN, in our DFT code (1 atoms): 26 s on 8 vCPUs (AMD EPYC).", "the guest's own crystal, relaxed in r²SCAN+rVV10, in our DFT code (1 atoms): 19 s on 8 vCPUs (AMD EPYC).", "the guest's own crystal, relaxed in PBEsol, in our DFT code (1 atoms): 12 s on 8 vCPUs (AMD EPYC)."]}